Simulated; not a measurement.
{"formula": "SrO2", "space_group": "C2/c", "property": "spin–orbit splittings at the band edges", "method": {"name": "r²SCAN with spin–orbit coupling", "program": "dft", "known_error": "In our tests on 11 semiconductors with no atom heavier than tellurium, r²SCAN's split-off energies were typically 5% under the measured ones (in Carrier and Wei, arXiv:cond-mat/0403409), while its gaps are usually too narrow, and its spin splittings have had only one test against measurement (Sakano et al., arXiv:1205.3005)."}, "notes": ["The bands, and so the gap, were made self-consistent with spin–orbit coupling, with no atom moved.", "The crystal has an inversion, which with time reversal keeps every level twofold, so no band's spins are split.", "Coordinates of k are in the reciprocal axes of the conventional cell.", "The remaining notes are on the crystal's structure and ground state.", "The gap in r²SCAN is typically 20 to 30% too narrow, by our tests."], "values": {"r²SCAN_gap_without_the_coupling_eV": 3.59, "r²SCAN_gap_with_the_coupling_eV": 3.59, "valence_top_at": "zone-boundary point k = (1, 0, 0)", "conduction_bottom_at": "near k = (0, 0.07, 0)", "valence_spin_splitting_meV": 0, "valence_spin_splitting_coefficient_α_eV_Å": 0, "conduction_spin_splitting_meV": 0, "conduction_spin_splitting_coefficient_α_eV_Å": 0}, "structure": {"cell": {"a": 7.241, "b": 3.811, "c": 7.443, "beta": 118.89}, "sites": [["Sr", "4e", 0, 0.1621, 0.25], ["O", "8f", 0.2347, 0.1639, 0.082]], "relaxed_in": "r²SCAN", "starting_structure": "a calculated one from the Open Quantum Materials Database"}, "ground_state": {"method": "r²SCAN", "program": "dft", "energy_above_hull_meV_per_atom": 6, "magnetic_order": "none"}, "notes_on_the_results": {"notes": ["Without the coupling, neither edge is a threefold level that lies clear of the other bands, so no split-off energy is given.", "The remaining notes are on the crystal's structure and ground state.", "The crystal lies 6 meV per atom above another structure of this formula, one from OQMD in space group C2/c too but with its atoms arranged differently."]}, "run_times": {"this_property": ["r²SCAN+SOC single point with band energies (6 atoms, 108 k-points, with a search for the band edges over many further k-points): 6 s on 16 vCPUs (AMD EPYC)."]}}